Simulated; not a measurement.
{"formula": "LiYI4", "space_group": "C2/m", "property": "spin–orbit splittings at the band edges", "method": {"name": "r²SCAN with spin–orbit coupling", "program": "dft", "known_error": "In our tests on 11 semiconductors with no atom heavier than tellurium, r²SCAN's split-off energies were typically 5% under the measured ones (in Carrier and Wei, arXiv:cond-mat/0403409), while its gaps are usually too narrow, and its spin splittings have had only one test against measurement (Sakano et al., arXiv:1205.3005)."}, "notes": ["The bands, and so the gap, were made self-consistent with spin–orbit coupling, with no atom moved.", "The crystal has an inversion, which with time reversal keeps every level twofold, so no band's spins are split.", "Coordinates of k are in the reciprocal axes of the conventional cell.", "The remaining notes are on the crystal's structure and ground state.", "The gap of a halide in r²SCAN+rVV10 is typically 25 to 35% too narrow, by our tests.", "With spin–orbit coupling a gap in r²SCAN+rVV10 is usually too narrow, so it needn't be nearer the real one than the gap without."], "caution": "Some of these results are doubtful; see the notes after them.", "values": {"r²SCAN_gap_without_the_coupling_eV": 2.5, "r²SCAN_gap_with_the_coupling_eV": 2.21, "valence_top_at": "Γ", "conduction_bottom_at": "near k = (1, 0, −0.04)", "valence_spin_splitting_meV": 0, "valence_spin_splitting_coefficient_α_eV_Å": 0, "conduction_spin_splitting_meV": 0, "conduction_spin_splitting_coefficient_α_eV_Å": 0}, "structure": {"cell": {"a": 15.678, "b": 4.31, "c": 7.385, "beta": 117.92}, "sites": [["Li", "2a", 0, 0, 0], ["Y", "2d", 0, 0.5, 0.5], ["I", "4i", 0.1293, 0, 0.4643], ["I", "4i", 0.3802, 0, 0.0466]], "relaxed_in": "r²SCAN+rVV10", "starting_structure": "a calculated one from the Alexandria database"}, "ground_state": {"method": "r²SCAN+rVV10", "program": "dft", "energy_above_hull_meV_per_atom": 10, "magnetic_order": "none"}, "notes_on_the_results": {"notes": ["Without the coupling, the valence edge at Γ has three levels within 165 meV. With it, the second pair of levels there lies 111 meV lower than the first, and the third 546 meV lower. The closest fit to one threefold level has a split-off energy of 475 meV. That doesn't count as a value, since without the coupling another level lies only 244 meV beyond them, and may be among those pairs.", "Without the coupling, the conduction edge isn't a threefold level that lies clear of the other bands, so it gets no split-off energy."]}, "run_times": {"this_property": ["r²SCAN single point, 2 runs (6 atoms): 7 s (48 k-points) and 17 s (200 k-points) on 4 vCPUs (Intel Xeon).", "r²SCAN single point with band energies, 3 runs (6 atoms, 48 k-points): from 12 s (bands at 18 k-points) to 21 s (bands at 91 k-points) on 4 vCPUs (Intel Xeon), summing to 45 s.", "r²SCAN+SOC single point with band energies (6 atoms, 48 k-points, with a search for the band edges over many further k-points): 15 s on 16 vCPUs (Intel Xeon).", "Together these used 8.6 vCPU-minutes."]}}